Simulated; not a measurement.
{"formula": "Ca2Fe(PO4)2·4H2O", "space_group": "P-1", "property": "Bader charges", "method": {"name": "r²SCAN+U (U = 2.5 eV on Fe), with Bader's analysis of the density", "program": "our DFT code", "known_error": "In our tests on over 100 crystals, our DFT code's and VASP's mean charges of an element differed by 0.01 e in the median, and by about 0.3 e at most, in perchlorates, where our DFT code's match a calculation with all the electrons."}, "notes": ["Sites are numbered by element in the order of the structure's list, and are given only where an element's atoms differ by 0.05 e or more.", "A Bader charge is not an oxidation state: in a salt it's usually smaller, and in an alloy it also counts how the atoms share the space.", "Our own script averages the atoms' charges, and gives any maximum of the density on a bond between two like atoms of a non-metal or metalloid to those atoms.", "The remaining notes are on the crystal's structure and ground state.", "In our tests on oxides, the gap in r²SCAN with a U missed measured ones by 0.5 eV on average, and was about as often too wide as too narrow.", "r²SCAN+U can choose the wrong magnetic order, or give one to a crystal that really has none."], "caution": "The crystal's structure or ground state is in some doubt; see the notes after the results.", "values": {"mean_charges_e": {"Ca": 1.67, "Fe": 1.51, "H": 0.64, "P": 3.86, "O": -1.47}, "charges_of_unlike_sites_e": {"O1": -1.56, "O2": -1.55, "O3": -1.29, "O4": -1.32, "O5": -1.56, "O6": -1.57}, "mean_basin_volumes_Å3": {"Ca": 12.0, "Fe": 9.9, "H": 1.5, "P": 2.8, "O": 15.2}}, "structure": {"cell": {"a": 5.889, "b": 6.42, "c": 6.829, "alpha": 70.37, "beta": 78.31, "gamma": 75.53}, "sites": [["Ca", "2i", 0.294, 0.3395, 0.2098], ["Fe", "1a", 0, 0, 0], ["H", "2i", 0.1795, 0.8574, 0.3761], ["H", "2i", 0.2335, 0.8275, 0.7097], ["H", "2i", 0.3225, 0.0572, 0.6758], ["H", "2i", 0.3739, 0.8353, 0.1937], ["P", "2i", 0.2267, 0.4367, 0.717], ["O", "2i", 0.0224, 0.3307, 0.873], ["O", "2i", 0.1141, 0.6874, 0.6248], ["O", "2i", 0.2396, 0.9472, 0.2337], ["O", "2i", 0.3105, 0.9044, 0.7771], ["O", "2i", 0.32, 0.3167, 0.5497], ["O", "2i", 0.4255, 0.4086, 0.847]], "relaxed_in": "r²SCAN+U (U = 2.5 eV on Fe)", "starting_structure": "a measured one from the Crystallography Open Database"}, "ground_state": {"method": "r²SCAN+U", "program": "our DFT code", "energy_above_hull_meV_per_atom": 0, "magnetic_order": "ferromagnetic", "kind_of_order_is_decided_in_this_method": false}, "notes_on_the_results": {"notes": ["The remaining notes are on the crystal's structure and ground state.", "The magnetic order is undecided, since the lowest states are too close to rank with confidence."]}, "run_times": {"this_property": ["Our DFT code, r²SCAN+U single point with Bader charges (25 atoms, 180 k-points, spin-polarised): 64 s on 16 vCPUs (AMD EPYC)."]}}